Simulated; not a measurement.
{"formula": "La7Ga3", "space_group": "P6_3mc", "property": "orbital make-up of the electronic states", "method": {"name": "r²SCAN, with Löwdin's projections of the states", "program": "our DFT code", "known_error": "In our tests on 61 crystals, our DFT code and VASP agreed within 0.05 eV on a centre and 1 point on a share nine times in ten, but another choice of orbitals often changes a share by 10 to 60% of itself, and typically moves a centre by 0.1 eV, or by 0.3 for an early metal's d and 0.7 for a metal's p."}, "notes": ["Our DFT code projects the states on free atoms' orbitals, made orthogonal by Löwdin's method, and our own script averages over energy, so counts and shares are approximate."], "caution": "The crystal's structure or ground state is in some doubt; see the notes after the results.", "values": {"filled_shells": null, "shares_at_the_fermi_level_percent": null}, "structure": {"cell": {"a": 10.763, "c": 6.546}, "sites": [["La", "2b", "1/3", "2/3", 0], ["La", "6c", 0.1258, 0.8742, 0.209], ["La", "6c", 0.4611, 0.5389, 0.4554], ["Ga", "6c", 0.189, 0.811, 0.7503]], "relaxed_in": "r²SCAN", "starting_structure": "a calculated one from the Alexandria database"}, "ground_state": {"method": "r²SCAN", "program": "our DFT code", "energy_above_hull_meV_per_atom": 31, "magnetic_order": "antiferromagnetic"}, "notes_on_the_results": {"notes": ["A run for this analysis departs from the ground state's: a moment differs by 0.55 μB. So one of the two isn't converged, or they are in different states. For that reason its figures, which follow, don't count as the crystal's values. Filled states per atom, of the shells that this analysis covers, with their centre, and in brackets their mean energies around the 10% and the 90% mark: La 5d, 2.1 electrons at −1.04 eV (−3.81 to −0.24); La 4f, 0.1 electrons at −0.66 eV (−2.41 to −0.12); Ga 4s, 1.2 electrons at −5.58 eV (−5.96 to −4.77); Ga 4p, 2.2 electrons at −1.01 eV (−2.05 to −0.21). Energies are from the Fermi level, and states are counted down to −12 eV, or −17 for La 5d, Ga 4s and Ga 4p. A shell may have gaps between its marks, and a little weight in a distant band can pull either one far out. The d shell of La is wide enough to take in part of its neighbours' states, so its count can be too high. The f shell of La is empty in the free atom, so what is counted in it is mixed in from other states, and depends much on the projection.", "A run for this analysis departs from the ground state's: a moment differs by 0.55 μB. So one of the two isn't converged, or they are in different states. For that reason its figures, which follow, don't count as the crystal's values. States at the Fermi level, per eV and per atom of each element: La 5d 0.700, La 4f 0.094, Ga 4s 0.016 and Ga 4p 0.692. So the states there are 59% La 5d, 8% La 4f, 1% Ga 4s, 25% Ga 4p and 7% in other orbitals. The d shell of La is wide enough to take in part of its neighbours' states, so its share can be too high. The f shell of La is empty in the free atom, so its share depends much on the projection. All the states, of both spins, per eV and atom: 0.829 at the Fermi level. Below it they average 1.149 over 0.3 eV and 1.197 over 1.5 eV, and above it 0.754 and 1.278. Within 1.5 eV of the Fermi level, and averaged over about 0.1 eV, that density is highest (2.01) at +1.20 eV. It is lowest (0.66) at the lower end of that range.", "The remaining notes are on the crystal's structure and ground state.", "Only some starts reach its moments, and DFT often gives such a metal moments that the real one lacks, so this one's may not be real."]}, "run_times": {"this_property": ["Our DFT code, r²SCAN single point with density of states (20 atoms, 96 k-points, 490-point k-mesh for the density of states, spin-polarised): 14 min on 16 vCPUs (AMD EPYC).", "Our DFT code, r²SCAN single point with density of states (20 atoms, 288 k-points, 490-point k-mesh for the density of states, spin-polarised): 40 min on 32 vCPUs (Intel Xeon).", "Together these used 25 vCPU-hours."]}}